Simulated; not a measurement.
{"formula": "CsVF6", "space_group": "R-3m", "property": "orbital make-up of the electronic states", "method": {"name": "r²SCAN, with Löwdin's projections of the states", "program": "our DFT code", "known_error": "In our tests on 61 crystals, our DFT code and VASP agreed within 0.05 eV on a centre and 1 point on a share nine times in ten, but another choice of orbitals often changes a share by 10 to 60% of itself, and typically moves a centre by 0.1 eV, or by 0.3 for an early metal's d and 0.7 for a metal's p."}, "notes": ["Our DFT code projects the states on free atoms' orbitals, made orthogonal by Löwdin's method, and our own script averages over energy, so counts and shares are approximate.", "A shell's centre is the mean energy of the middle 80% of its filled states, over all its element's atoms, and its marks are the means around their 10% and 90% points. Its count includes its share of the bonds, so a formally empty shell has one too.", "What a shell has below the lowest energy that is counted, as in the 2s bands of N, O and F, is left out, so its count can be short.", "Energies are from the valence-band top, and states are counted down to −12 eV, or −17 for Cs 5p. A shell may have gaps between its marks, so its centre is a mean and needn't be a level. Weight in a distant band can pull a mark far out, and the centre too.", "The shares of the highest filled and the lowest empty state are means over any states that are degenerate with them. Those within 0.3 eV can differ, since a flatter band nearby can outweigh that state.", "The rest of the states lies in shells that aren't named, such as most elements' outer s, or in no orbital, as between the atoms. Most metals' empty p shells aren't projected on, so their neighbours' counts and shares take in part of that weight.", "The empty d shell of Cs isn't projected on, so the other atoms' shares take in part of that weight.", "These states are calculated without spin–orbit coupling, which would split Cs 5p.", "The remaining notes are on the crystal's structure and ground state.", "The gap of a halide in r²SCAN is typically 25 to 35% too narrow, by our tests."], "caution": "The crystal's structure or ground state is in some doubt; see the notes after the results.", "values": {"filled_shells": {"Cs 5p": {"electrons_per_atom": 6.0, "centre_eV": -3.38, "lower_mark_eV": -3.8, "upper_mark_eV": -2.1}, "V 3d": {"electrons_per_atom": 2.6, "centre_eV": -3.17, "lower_mark_eV": -3.8, "upper_mark_eV": -2.5}, "F 2p": {"electrons_per_atom": 5.5, "centre_eV": -1.43, "lower_mark_eV": -3.3, "upper_mark_eV": -0.2}}, "shares_within_0.3_eV_of_the_valence_band_top_percent": {"F 2p": 99, "the rest": 1}, "shares_within_0.3_eV_of_the_conduction_band_bottom_percent": {"V 3d": 72, "F 2p": 25, "the rest": 3}, "shares_of_the_highest_filled_state_percent": {"F 2p": 99, "the rest": 1}, "shares_of_the_lowest_empty_state_percent": {"V 3d": 73, "F 2p": 24, "the rest": 4}}, "structure": {"cell": {"a": 5.644, "c": 15.357}, "sites": [["Cs", "3a", 0, 0, 0], ["V", "3b", 0, 0, 0.5], ["F", "18h", 0.1488, 0.8512, 0.433]], "relaxed_in": "r²SCAN", "starting_structure": "a calculated one from the Alexandria database"}, "ground_state": {"method": "r²SCAN", "program": "our DFT code", "energy_above_hull_meV_per_atom": 11, "magnetic_order": "none"}, "notes_on_the_results": {"notes": ["The highest energy at which Cs 5p holds most of the states is −3.56 eV, with no empty range between that and the next filled states.", "The remaining notes are on the crystal's structure and ground state.", "The crystal lies 11 meV per atom above another structure of this formula, one built by analogy with a form of CsNbF₆, in space group R-3."]}, "run_times": {"this_property": ["Our DFT code, r²SCAN single point with density of states (8 atoms, 6×6×6 k-mesh, 12×12×12 k-mesh for the density of states): 16 s on 16 vCPUs (Intel Xeon)."]}}